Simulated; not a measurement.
{"series": "Responses to fields and strains: Fluorite oxides with 2 Si on cation sites, in a cell of 32 formula units, as a (001) film at 0% strain", "what_changes": "the host", "about": "These values are gathered from the members' own records, and the series may have further members that aren't given here. A pair of members is compared in the methods that have both. The methods disagree on it if two put it in opposite orders, each by more than any stated margin, and it's otherwise too close to tell if one is within that margin. Signs are counted likewise. A percentage is null where the mean size is within the margin. Agreement between methods doesn't show that they're right.", "quantities": [{"quantity": "the tetragonal phase's static permittivity normal to the film, with its fourfold axis in the film's plane", "methods_and_checks": ["DFT, for one domain at 0 K, from structures that the learned potential PET-MAD proposed. Each functional has its own relaxations. Against measurements, the static permittivity of stress-free cells in r²SCAN+rVV10 had errors of −31 to +145% (8 values) in HfO2 and its alloys and −11 to +27% (6 values) in ZrO2 and its alloys."], "members": [{"member": "Hf0.5Zr0.5O2", "note": "In every method the tetragonal cell has distorted with the cell's own period, and only 43 to 47% of the Hf and Zr that could have eight bonds keep them. That can halve its permittivity. The tetragonal phase's ions don't respond linearly to fields of ±1 MV/cm in r²SCAN+rVV10, so its linear values may hold only for much smaller ones.", "r²SCAN+rVV10": 34.8, "r²SCAN": 35.7, "PBEsol": 36.7, "LDA": 36.0}, {"member": "HfO2", "note": "In every method the tetragonal cell has distorted with the cell's own period, and only 43% of the Hf and Zr that could have eight bonds keep them. That can halve its permittivity.", "r²SCAN+rVV10": 32.4, "r²SCAN": 32.0, "PBEsol": 33.7, "LDA": 32.6}, {"member": "ZrO2", "note": "In every method the tetragonal cell has distorted with the cell's own period, and only 53% of the Hf and Zr that could have eight bonds keep them. That can halve its permittivity.", "r²SCAN+rVV10": 41.2, "r²SCAN": 46.8, "PBEsol": 45.1, "LDA": 36.9}], "agreement": {"margin": 0.4, "all methods": {"on_each_member's_sign": {"agree": 3, "disagree": 0}, "on_each_pair's_order": {"agree": 3, "disagree": 0}}, "r²SCAN against r²SCAN+rVV10": {"on_each_member's_sign": {"agree": 3, "disagree": 0}, "on_each_pair's_order": {"agree": 3, "disagree": 0}, "mean_difference": 2.03, "mean_absolute_difference_as_percent_of_the_mean_size": 6.4, "mean_absolute_difference_in_changes_between_members_as_percent_of_their_mean_size": 68.2}, "PBEsol against r²SCAN+rVV10": {"on_each_member's_sign": {"agree": 3, "disagree": 0}, "on_each_pair's_order": {"agree": 3, "disagree": 0}, "mean_difference": 2.37, "mean_absolute_difference_as_percent_of_the_mean_size": 6.5, "mean_absolute_difference_in_changes_between_members_as_percent_of_their_mean_size": 29.5}, "LDA against r²SCAN+rVV10": {"on_each_member's_sign": {"agree": 3, "disagree": 0}, "on_each_pair's_order": {"agree": 3, "disagree": 0}, "mean_difference": -0.967, "mean_absolute_difference_as_percent_of_the_mean_size": 5.3, "mean_absolute_difference_in_changes_between_members_as_percent_of_their_mean_size": 62.5}}}, {"quantity": "the monoclinic phase's static permittivity normal to the film, with its long axis (when stress-free) in the film's plane and its twofold axis in the film's plane", "methods_and_checks": ["DFT, for one domain at 0 K, from structures that the learned potential PET-MAD proposed. Each functional has its own relaxations. Against measurements, the static permittivity of stress-free cells in r²SCAN+rVV10 had errors of −31 to +145% (8 values) in HfO2 and its alloys and −11 to +27% (6 values) in ZrO2 and its alloys."], "members": [{"member": "Hf0.5Zr0.5O2", "note": "In r²SCAN+rVV10 and r²SCAN the monoclinic cell lies 26 to 27% of the way from the pure phase to the tetragonal phase, so its permittivity can be far from an undistorted one's.", "r²SCAN+rVV10": 21.0, "r²SCAN": 21.1, "PBEsol": 21.7, "LDA": 20.7}, {"member": "HfO2", "r²SCAN+rVV10": 20.1, "r²SCAN": 20.6, "PBEsol": 20.9, "LDA": 20.0}], "agreement": {"margin": 0.2, "all methods": {"on_each_member's_sign": {"agree": 2, "disagree": 0}, "on_each_pair's_order": {"agree": 1, "disagree": 0}}, "r²SCAN against r²SCAN+rVV10": {"on_each_member's_sign": {"agree": 2, "disagree": 0}, "on_each_pair's_order": {"agree": 1, "disagree": 0}, "mean_difference": 0.3, "mean_absolute_difference_as_percent_of_the_mean_size": 1.5, "mean_absolute_difference_in_changes_between_members_as_percent_of_their_mean_size": 44.4}, "PBEsol against r²SCAN+rVV10": {"on_each_member's_sign": {"agree": 2, "disagree": 0}, "on_each_pair's_order": {"agree": 1, "disagree": 0}, "mean_difference": 0.75, "mean_absolute_difference_as_percent_of_the_mean_size": 3.6, "mean_absolute_difference_in_changes_between_members_as_percent_of_their_mean_size": 11.1}, "LDA against r²SCAN+rVV10": {"on_each_member's_sign": {"agree": 2, "disagree": 0}, "on_each_pair's_order": {"agree": 1, "disagree": 0}, "mean_difference": -0.2, "mean_absolute_difference_as_percent_of_the_mean_size": 1.0, "mean_absolute_difference_in_changes_between_members_as_percent_of_their_mean_size": 22.2}}}]}